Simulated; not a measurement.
{"formula": "ZrSnTe", "space_group": "P4/nmm", "property": "plasma frequency and Fermi velocity", "method": {"name": "r²SCAN", "program": "The DFT code and BoltzTraP2 26.3.1", "known_error": "In our tests on 28 metals, its plasma frequencies missed the measured ones by 13% in the median and were mostly too high, most of all in the magnets Fe and FeSn, at 1.7 and 2.6 times the measured."}, "caution": "Some of these results are doubtful; see the notes after them.", "structure": {"origin_choice": 2, "cell": {"a": 4.095, "c": 8.786}, "sites": [["Zr", "2c", 0.25, 0.25, 0.2635], ["Sn", "2a", 0.75, 0.25, 0], ["Te", "2c", 0.25, 0.25, 0.6198]], "relaxed_in": "r²SCAN", "starting_structure": "a calculated one from the Materials Project"}, "values": {"plasma_frequency_eV": null, "rms_fermi_velocity_1e5_m_per_s": null, "resistivity_times_mean_free_path_1e-16_ohm_m2": null}, "ground_state": {"method": "r²SCAN", "program": "dft", "energy_above_hull_meV_per_atom": 0, "magnetic_order": "none"}, "notes_on_the_results": {"notes": ["BoltzTraP2 interpolated the bands from 2208 irreducible k-points. The sums over the Fermi surface are at 300 K, without spin–orbit coupling. The plasma frequency is Drude's, unscreened. All electrons are taken to have one mean free path λ, which isn't calculated. Correlations that make electrons heavier are left out. The figures below failed a check, so they are only a guide, and aren't given as values.", "The plasma frequency is 2.42 eV in the ab plane and 0.82 along c, with a root mean square of 2.03. The root-mean-square velocity is 4.40 × 10⁵ m/s.", "The resistivity times λ is 41.9 × 10⁻¹⁶ Ω m² in the ab plane and 243 along c, with a harmonic mean of 57.9.", "These figures fail our check of the slopes at some points, where the interpolated ones are about 15% too shallow."]}, "run_times": {"this_property": ["r²SCAN single point with band energies, 2 runs (6 atoms, 294 k-points): 8 s (bands at 60 k-points) and 11 s (bands at 147 k-points) on 4 vCPUs (AMD EPYC).", "r²SCAN single point with band energies, 7 runs (6 atoms, 294 k-points): from 7 s (bands at 354 k-points) to 82 s (bands at 2,208 k-points) on 16 vCPUs, summing to 2.2 min.", "BoltzTraP2, band interpolation and Boltzmann transport, 5 runs (6 atoms): from 3 s (4 bands, 147 irreducible k-points) to 31 s (4 bands, 2,208 irreducible k-points) on 4 vCPUs (Intel Xeon), summing to 48 s.", "Together these used 40 vCPU-minutes."]}}